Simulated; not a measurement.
{"material": "amorphous Al₀.₈P₀.₂O₁.₇ on Ge₇Sn", "family": "amorphous insulators on silicon, germanium and other cubic channels", "design": {"channel": "Ge7Sn", "host": "Al", "guest": "P", "share": 0.2, "nitrogen": 0}, "what": "one cell of amorphous Al₀.₈P₀.₂O₁.₇", "formula": "Al35O75P9", "method": "Quenched from the melt with the learned potential PET-MAD, which also gave the vibrations, and relaxed with its cell in r²SCAN (our DFT code). The gap with vibrations is from one snapshot, so its difference from the gap at rest is noisy. A gap is at Γ. It passes over one filled level for every 20 anions, and up to as many empty ones that are spread over fewer than ten atoms. Our DFT code is version 0.2.0, and VASP is version 6.6.1, in our patched build r10. PET-MAD gives forces in two ways, as the gradient of its energy and by a quicker direct prediction, which needn't agree with it. This cell was quenched with the gradient, and the glasses in the method's own check against measurements with the direct forces. The optical permittivity is from r²SCAN in VASP.", "check_against_measurements": {"summary": "This method failed its check, against internal photoemission from one group on 12 channels and photoemission from seven groups on silicon. Between channels, a change in the insulator's conduction edge over the channel's valence edge was 0.68 eV off (root mean square), where 0.5 was allowed and predicting no change gives 0.70. A change of insulator was 0.69 eV off for electrons, against 0.64, and 0.87 for holes, against 0.92. Without silica, both were about twice as far off as predicting no change. Against internal photoemission, the conduction edges of insulators other than silica lay 0.5 eV too low on silicon, on average, and 0.5 eV too high on germanium. Barriers for holes were 0.7 eV too high on average, and Al₂O₃'s and HfO₂'s on silicon 0.9 to 2.3 eV too high. Nine of the alloy channels weren't compared, SiGe among them. The channel's gap, which the barrier for electrons subtracts, is unchecked, as are the density, the permittivity and the bonds.", "properties": {}}, "caveats": ["By our own rule, a cell is partly crystallised if its cations' strongest Bragg peak is over half a perfect crystal's. Glassy ones have 0.15 to 0.4 of it, and some lie between.", "The hybrid's gaps of these glasses can miss those of real films by about 2 eV either way. Silica's is 9.9 eV against a measured 8.9 (Afanas'ev and Stesmans, 2000)."], "quench_ps": 14.4, "partly_crystallised": false, "density_g_cm3": 2.506, "optical_permittivity_zz": 2.32, "gap_ev": {"r2scan": 4.367, "hse06": 5.448, "dielectric_dependent_pbe0": 8.019, "dielectric_dependent_pbe0_with_vibrations": 7.784}, "cations": {"Al": {"anions_around": 4.257, "median_bond_angstrom": 1.785}, "P": {"anions_around": 4.0, "median_bond_angstrom": 1.525}}, "largest_force_left_ev_angstrom": 0.032, "structure_from_learned_potential": {"lattice_angstrom": [[11.719, 0.0, 0.0], [0.0, 11.719, 0.0], [0.0, 0.0, 11.719]], "sites_fractional": [["Al", 0.6372, 0.233, 0.6918], ["O", 0.4838, 0.9552, 0.0641], ["Al", 0.6852, 0.3796, 0.2149], ["O", 0.3629, 0.1906, 0.5833], ["O", 0.4793, 0.7664, 0.5043], ["O", 0.8274, 0.7844, 0.7563], ["O", 0.368, 0.4328, 0.6522], ["Al", 0.8426, 0.4189, 0.3925], ["O", 0.0106, 0.9682, 0.7078], ["Al", 0.6785, 0.5692, 0.5569], ["O", 0.2763, 0.2544, 0.7976], ["O", 0.1055, 0.0301, 0.8805], ["O", 0.3393, 0.045, 0.9409], ["O", 0.0748, 0.0253, 0.1447], ["P", 0.2126, 0.2301, 0.3119], ["O", 0.4506, 0.4958, 0.8625], ["O", 0.6624, 0.4949, 0.6902], ["O", 0.6669, 0.4872, 0.1077], ["O", 0.8882, 0.8483, 0.5573], ["O", 0.1338, 0.4631, 0.5591], ["O", 0.9917, 0.484, 0.3844], ["O", 0.1723, 0.7914, 0.7651], ["O", 0.7967, 0.4764, 0.5248], ["O", 0.1626, 0.2974, 0.4106], ["O", 0.3059, 0.6432, 0.9243], ["Al", 0.7076, 0.4749, 0.9559], ["P", 0.3743, 0.5356, 0.9591], ["O", 0.7482, 0.1414, 0.0605], ["Al", 0.9656, 0.9881, 0.234], ["Al", 0.0211, 0.6986, 0.05], ["P", 0.789, 0.8076, 0.6317], ["O", 0.3247, 0.7812, 0.2034], ["Al", 0.5067, 0.4764, 0.7257], ["O", 0.2106, 0.1036, 0.344], ["O", 0.6503, 0.6078, 0.9289], ["O", 0.1791, 0.5563, 0.7326], ["Al", 0.3786, 0.2879, 0.6881], ["Al", 0.9712, 0.9715, 0.5399], ["O", 0.1688, 0.6548, 0.2878], ["O", 0.2597, 0.0227, 0.7162], ["O", 0.0644, 0.6207, 0.9288], ["Al", 0.0962, 0.159, 0.0907], ["Al", 0.9086, 0.2145, 0.6626], ["O", 0.9668, 0.6068, 0.1644], ["Al", 0.5888, 0.9675, 0.7111], ["O", 0.9609, 0.1587, 0.7902], ["O", 0.9207, 0.5001, 0.7497], ["O", 0.9039, 0.7715, 0.9997], ["Al", 0.4598, 0.2208, 0.2334], ["O", 0.0776, 0.3973, 0.8526], ["Al", 0.191, 0.971, 0.41], ["O", 0.5351, 0.1734, 0.3536], ["O", 0.6836, 0.3294, 0.362], ["O", 0.7349, 0.1264, 0.4065], ["Al", 0.157, 0.9132, 0.6893], ["Al", 0.2359, 0.1109, 0.8535], ["Al", 0.8032, 0.4368, 0.6743], ["Al", 0.2606, 0.5234, 0.6068], ["Al", 0.8308, 0.8468, 0.8909], ["Al", 0.4655, 0.9058, 0.4565], ["O", 0.3356, 0.6118, 0.5104], ["O", 0.8736, 0.8788, 0.2086], ["Al", 0.2059, 0.3362, 0.9077], ["Al", 0.357, 0.0481, 0.5989], ["Al", 0.1851, 0.6649, 0.8356], ["O", 0.9093, 0.1101, 0.5578], ["O", 0.787, 0.4908, 0.276], ["O", 0.1321, 0.7721, 0.1151], ["O", 0.5329, 0.7638, 0.0827], ["O", 0.718, 0.871, 0.9904], ["O", 0.8583, 0.5018, 0.9939], ["O", 0.1816, 0.2067, 0.9771], ["O", 0.1192, 0.933, 0.5386], ["O", 0.574, 0.286, 0.1544], ["O", 0.9763, 0.0149, 0.386], ["O", 0.448, 0.5577, 0.0639], ["O", 0.2858, 0.4388, 0.9818], ["O", 0.5521, 0.5706, 0.4753], ["O", 0.5215, 0.3188, 0.7339], ["Al", 0.4593, 0.8488, 0.185], ["O", 0.6407, 0.0996, 0.7446], ["P", 0.8494, 0.1949, 0.1232], ["P", 0.4322, 0.0727, 0.0247], ["P", 0.9909, 0.0364, 0.8207], ["O", 0.4837, 0.623, 0.6655], ["O", 0.9203, 0.2897, 0.4135], ["P", 0.1984, 0.7708, 0.2274], ["P", 0.46, 0.6444, 0.5385], ["O", 0.9557, 0.2064, 0.0503], ["O", 0.9976, 0.3285, 0.6222], ["O", 0.8121, 0.3128, 0.1631], ["O", 0.6963, 0.8962, 0.6321], ["O", 0.732, 0.6826, 0.1424], ["O", 0.3927, 0.1274, 0.1359], ["O", 0.896, 0.9807, 0.8872], ["O", 0.3341, 0.2754, 0.2922], ["O", 0.1404, 0.2502, 0.2048], ["Al", 0.0427, 0.5791, 0.2885], ["Al", 0.8159, 0.5573, 0.1427], ["O", 0.6137, 0.2416, 0.5407], ["O", 0.4931, 0.98, 0.5924], ["P", 0.6401, 0.214, 0.4187], ["O", 0.5252, 0.1423, 0.9678], ["Al", 0.7972, 0.8107, 0.108], ["O", 0.7819, 0.29, 0.6916], ["Al", 0.6332, 0.2329, 0.0165], ["Al", 0.9722, 0.5016, 0.8956], ["Al", 0.5934, 0.6249, 0.0664], ["Al", 0.0652, 0.4467, 0.7003], ["O", 0.6787, 0.3363, 0.9238], ["O", 0.7461, 0.6974, 0.5777], ["O", 0.3249, 0.9608, 0.475], ["O", 0.5, 0.9029, 0.3129], ["Al", 0.8853, 0.1419, 0.4032], ["O", 0.1576, 0.8646, 0.3081], ["O", 0.88, 0.1244, 0.2325], ["Al", 0.0497, 0.3654, 0.4761], ["Al", 0.5698, 0.8606, 0.9669], ["O", 0.5444, 0.8897, 0.8287]]}, "structure_after_r2scan": {"lattice_angstrom": [[11.628, -0.223, 0.124], [-0.223, 12.048, 0.126], [0.124, 0.126, 11.467]], "sites_fractional": [["Al", 0.6342, 0.2338, 0.6988], ["O", 0.4838, 0.9517, 0.0628], ["Al", 0.6841, 0.3772, 0.2119], ["O", 0.3677, 0.1879, 0.5782], ["O", 0.4875, 0.7719, 0.5222], ["O", 0.8304, 0.787, 0.7596], ["O", 0.3707, 0.429, 0.645], ["Al", 0.8423, 0.4134, 0.3904], ["O", 0.0139, 0.9737, 0.7098], ["Al", 0.6877, 0.5732, 0.557], ["O", 0.2724, 0.2543, 0.7931], ["O", 0.1038, 0.0347, 0.8861], ["O", 0.3351, 0.0443, 0.9473], ["O", 0.0631, 0.0256, 0.1447], ["P", 0.2107, 0.2234, 0.3143], ["O", 0.449, 0.4867, 0.8648], ["O", 0.6646, 0.4922, 0.69], ["O", 0.6612, 0.4865, 0.1079], ["O", 0.8943, 0.8531, 0.5566], ["O", 0.1421, 0.4571, 0.5507], ["O", 0.9961, 0.4755, 0.3786], ["O", 0.1734, 0.7933, 0.7613], ["O", 0.7999, 0.4794, 0.5213], ["O", 0.1591, 0.2792, 0.4196], ["O", 0.3076, 0.6352, 0.9149], ["Al", 0.7023, 0.478, 0.9527], ["P", 0.3702, 0.5315, 0.9583], ["O", 0.7443, 0.1455, 0.0536], ["Al", 0.9501, 0.9918, 0.2367], ["Al", 0.0227, 0.7027, 0.0444], ["P", 0.7928, 0.8103, 0.633], ["O", 0.3254, 0.7822, 0.2026], ["Al", 0.5074, 0.4704, 0.7256], ["O", 0.2174, 0.0994, 0.3423], ["O", 0.6484, 0.6071, 0.9262], ["O", 0.1812, 0.5604, 0.7215], ["Al", 0.3777, 0.2866, 0.6797], ["Al", 0.9727, 0.9804, 0.5419], ["O", 0.1626, 0.6616, 0.291], ["O", 0.2638, 0.0241, 0.7185], ["O", 0.0644, 0.6236, 0.9238], ["Al", 0.091, 0.1572, 0.0926], ["Al", 0.9055, 0.2163, 0.666], ["O", 0.9649, 0.6113, 0.1618], ["Al", 0.596, 0.9707, 0.7097], ["O", 0.9643, 0.1596, 0.7914], ["O", 0.9237, 0.4991, 0.7454], ["O", 0.9061, 0.7765, 0.0034], ["Al", 0.4568, 0.2157, 0.2355], ["O", 0.0783, 0.4007, 0.8524], ["Al", 0.2016, 0.9683, 0.4077], ["O", 0.529, 0.1719, 0.3594], ["O", 0.683, 0.3256, 0.362], ["O", 0.7267, 0.1275, 0.4156], ["Al", 0.1586, 0.9167, 0.6894], ["Al", 0.2374, 0.1134, 0.8563], ["Al", 0.8046, 0.4346, 0.6726], ["Al", 0.2679, 0.5208, 0.599], ["Al", 0.8333, 0.8488, 0.8938], ["Al", 0.4733, 0.9042, 0.4611], ["O", 0.3471, 0.6137, 0.5052], ["O", 0.8588, 0.8808, 0.2176], ["Al", 0.2032, 0.3343, 0.9061], ["Al", 0.3652, 0.0491, 0.5973], ["Al", 0.1888, 0.6652, 0.8259], ["O", 0.9069, 0.112, 0.5639], ["O", 0.79, 0.4849, 0.2719], ["O", 0.1336, 0.7762, 0.1116], ["O", 0.5323, 0.7612, 0.083], ["O", 0.7181, 0.8673, 0.9935], ["O", 0.8552, 0.5053, 0.991], ["O", 0.1837, 0.2068, 0.98], ["O", 0.1204, 0.9415, 0.5368], ["O", 0.5718, 0.2831, 0.153], ["O", 0.9649, 0.0217, 0.3875], ["O", 0.4412, 0.5583, 0.0653], ["O", 0.2779, 0.4369, 0.9857], ["O", 0.564, 0.5861, 0.4725], ["O", 0.5177, 0.3161, 0.7364], ["Al", 0.4634, 0.8455, 0.1865], ["O", 0.6446, 0.1012, 0.7461], ["P", 0.8447, 0.1969, 0.1204], ["P", 0.4322, 0.067, 0.0286], ["P", 0.9913, 0.0405, 0.8227], ["O", 0.4867, 0.6156, 0.6698], ["O", 0.9156, 0.288, 0.4141], ["P", 0.1974, 0.7745, 0.2269], ["P", 0.4698, 0.6486, 0.542], ["O", 0.9555, 0.2089, 0.0482], ["O", 0.9957, 0.3306, 0.6222], ["O", 0.8091, 0.3113, 0.1583], ["O", 0.7015, 0.896, 0.6331], ["O", 0.7285, 0.6781, 0.1442], ["O", 0.3957, 0.1134, 0.1459], ["O", 0.8916, 0.9839, 0.8889], ["O", 0.3316, 0.2753, 0.2872], ["O", 0.1336, 0.2429, 0.2102], ["Al", 0.04, 0.579, 0.2856], ["Al", 0.8126, 0.5592, 0.1393], ["O", 0.6086, 0.2444, 0.5462], ["O", 0.5018, 0.9861, 0.5902], ["P", 0.6352, 0.2135, 0.4234], ["O", 0.5238, 0.1415, 0.9682], ["Al", 0.7937, 0.8076, 0.1137], ["O", 0.7808, 0.2914, 0.6933], ["Al", 0.6317, 0.235, 0.013], ["Al", 0.9739, 0.5032, 0.8934], ["Al", 0.5891, 0.6244, 0.066], ["Al", 0.0676, 0.4472, 0.6949], ["O", 0.677, 0.3415, 0.9198], ["O", 0.751, 0.701, 0.5814], ["O", 0.3328, 0.9576, 0.4761], ["O", 0.5084, 0.8965, 0.3147], ["Al", 0.8787, 0.1432, 0.407], ["O", 0.1613, 0.8666, 0.3071], ["O", 0.8684, 0.1255, 0.2323], ["Al", 0.0512, 0.3612, 0.4724], ["Al", 0.57, 0.8602, 0.9667], ["O", 0.5444, 0.8905, 0.827]]}, "run_times": ["r²SCAN and HSE06 on the channel's crystal in our DFT code (8 atoms): 55 s on 16 vCPUs (Intel Xeon).", "melt and quench of the insulator on the channel with PET-MAD, 10 runs (255 atoms): 953 to 1,675 s each on 16 vCPUs (AMD EPYC).", "r²SCAN relaxation of the stack in our DFT code, 10 runs (255 atoms): 288 to 843 s each on 16 vCPUs (AMD EPYC, Intel Xeon).", "melt, quench and vibrations of the glass with PET-MAD, on its energy's gradient, 6 runs (119 atoms): 1,978 to 2,913 s each on 4 vCPUs (Intel Xeon).", "r²SCAN relaxation of the glass in our DFT code, 6 runs (119 atoms): 115 to 256 s each on 16 vCPUs (AMD EPYC).", "levels of the glass in our DFT code, once with HSE06 and twice with dielectric-dependent PBE0, 6 runs (119 atoms): 164 to 231 s each on 16 vCPUs (AMD EPYC)."]}